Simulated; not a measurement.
{"formula": "C32H32N2O4S4", "space_group": "P-1", "property": "spin–orbit splittings at the band edges", "method": {"name": "r²SCAN with spin–orbit coupling", "program": "dft", "known_error": "In our tests on 11 semiconductors with no atom heavier than tellurium, r²SCAN's split-off energies were typically 5% under the measured ones (in Carrier and Wei, arXiv:cond-mat/0403409), while its gaps are usually too narrow, and its spin splittings have had only one test against measurement (Sakano et al., arXiv:1205.3005)."}, "notes": ["The bands, and so the gap, were made self-consistent with spin–orbit coupling, with no atom moved.", "The crystal has an inversion, which with time reversal keeps every level twofold, so no band's spins are split.", "Coordinates of k are in the reciprocal axes of the conventional cell."], "caution": "The crystal's structure or ground state is in some doubt; see the notes after the results.", "structure": {"cell": {"a": 5.03, "b": 5.376, "c": 27.312, "alpha": 92.12, "beta": 97.3, "gamma": 95.91}, "sites": [["C", "2i", -0.0483, 0.2835, 0.4415], ["C", "2i", -0.0645, 0.4377, 0.2395], ["C", "2i", 0.0736, 0.5278, 0.524], ["C", "2i", 0.2034, 0.2182, 0.721], ["C", "2i", 0.0264, 0.6974, 0.3101], ["C", "2i", 0.2292, 0.7179, 0.602], ["C", "2i", 0.2481, 0.9497, 0.9368], ["C", "2i", 0.1079, 0.4902, 0.2878], ["C", "2i", 0.3536, 0.2386, 0.8465], ["C", "2i", 0.1938, 0.7084, 0.9631], ["C", "2i", 0.3962, 0.5283, 0.6016], ["C", "2i", 0.4609, 0.3714, 0.8037], ["C", "2i", 0.577, 0.2044, 0.8885], ["C", "2i", 0.3191, 0.3877, 0.3152], ["C", "2i", 0.5164, 0.9675, 0.9161], ["C", "2i", 0.3982, 0.5235, 0.3601], ["H", "2i", 0.2335, 0.8074, 0.1269], ["H", "2i", 0.2446, 1.112, 0.9622], ["H", "2i", 0.2387, 0.8485, 0.6335], ["H", "2i", 0.0846, 0.9604, 0.9067], ["H", "2i", 0.0057, 0.7017, 0.9793], ["H", "2i", 0.0991, 0.1509, 0.4479], ["H", "2i", 0.1995, 0.3438, 0.8598], ["H", "2i", 0.254, 1.0558, 0.8322], ["H", "2i", 0.356, 0.6875, 0.9928], ["H", "2i", 0.5527, 0.5619, 0.8145], ["H", "2i", 0.1781, 0.5453, 0.9373], ["H", "2i", 0.3206, 1.045, 0.0537], ["H", "2i", 0.4836, 0.1961, 0.1092], ["H", "2i", 0.3881, 0.631, 0.0857], ["H", "2i", 0.6127, 0.267, 0.7895], ["H", "2i", 0.4121, 0.2261, 0.304], ["O", "2i", -0.0511, 0.282, 0.207], ["O", "2i", 0.3341, 0.045, 0.7141], ["N", "2i", 0.2508, 0.3861, 0.7624], ["S", "2i", 0.3259, 0.3496, 0.5466], ["S", "2i", 0.2103, 0.7756, 0.366]], "relaxed_in": "r²SCAN+rVV10", "starting_structure": "a measured one from the Crystallography Open Database"}, "values": {"r²SCAN_gap_without_the_coupling_eV": 1.32, "r²SCAN_gap_with_the_coupling_eV": 1.32, "valence_top_at": "near k = (−0.23, 0.48, 0.06)", "conduction_bottom_at": "zone-boundary point k = (−0.5, 0.5, 0.5)", "valence_spin_splitting_meV": 0, "valence_spin_splitting_coefficient_α_eV_Å": 0, "conduction_spin_splitting_meV": 0, "conduction_spin_splitting_coefficient_α_eV_Å": 0}, "ground_state": {"method": "r²SCAN+rVV10", "program": "dft", "energy_above_hull_meV_per_atom": 169, "magnetic_order": "none"}, "notes_on_the_results": {"notes": ["Without the coupling, neither edge is a threefold level that lies clear of the other bands, so no split-off energy is given.", "The remaining notes are on the crystal's structure and ground state.", "The crystal's relaxation moved far from the starting structure.", "Its volume ends 9% smaller than in the measured structure from which it began. The calculation leaves out thermal and zero-point expansion.", "In our tests on crystals of molecules, so narrow a gap in r²SCAN+rVV10 was typically 25 to 40% narrower than HSE06's, which may itself be too narrow."]}, "run_times": {"this_property": ["r²SCAN single point, 2 runs (74 atoms): 15 s (25 k-points) and 53 s (60 k-points) on 16 vCPUs (Intel Xeon).", "r²SCAN single point with band energies, 2 runs (74 atoms, 25 k-points): 33 s (bands at 63 k-points) and 36 s (bands at 29 k-points) on 16 vCPUs (Intel Xeon).", "r²SCAN+SOC single point with band energies (74 atoms, 25 k-points, with a search for the band edges over many further k-points): 1.9 min on 16 vCPUs (Intel Xeon).", "Together these used 67 vCPU-minutes."]}}